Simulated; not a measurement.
{"formula": "MgUI6", "space_group": "P-31m", "property": "band gap", "method": {"name": "HSE06, without phonons or spin–orbit coupling", "program": "dft", "known_error": "We have no test on such magnets, and in our tests on four magnetic dioxides of actinides HSE06 missed the measured gap by 0.3 eV on average."}, "notes": ["Whether the gap is direct is judged in the zone of the magnetic cell, which is twice as large as the crystal's primitive cell and folds its bands.", "Spin–orbit coupling, which is left out, splits a partly filled f shell, and may change this gap markedly.", "The remaining notes are on the crystal's structure and ground state.", "A partly filled 5f shell has several states in r²SCAN, and a calculation can end in one that is up to 0.1 eV per atom above the lowest, with another gap and another ranking of the magnetic orders. An order of the 5f electrons can distort a crystal far more here than it really does: in our tests it strained a cubic one by 3.5%.", "The ground state's moments on uranium are the spins alone, without the orbital moments that spin–orbit coupling brings. The real moments on uranium, and their order, may be quite different, or they may vanish.", "r²SCAN puts the filled 5f levels of uranium too high and the empty ones too low, so the real gap may be much wider than r²SCAN's, as it was by 1.5 to 2 eV in our tests of three dioxides.", "r²SCAN+rVV10 can choose the wrong magnetic order, or give one to a crystal that really has none."], "caution": "The crystal's structure or ground state is in some doubt; see the notes after the results.", "values": {"band_gap_eV": 2.42, "gap_type": "indirect, but nearly direct", "least_direct_gap_eV": 2.45, "band_gap_with_spin_orbit_eV": null}, "structure": {"cell": {"a": 7.279, "c": 7.206}, "sites": [["Mg", "1a", 0, 0, 0], ["U", "1b", 0, 0, 0.5], ["I", "6k", 0.3247, 0, 0.2408]], "relaxed_in": "r²SCAN+rVV10", "starting_structure": "a calculated one from the Alexandria database"}, "ground_state": {"method": "r²SCAN+rVV10", "program": "dft", "energy_above_hull_meV_per_atom": 18, "band_gap_eV": 0.93, "band_gap_with_spin_orbit_eV": 0.83, "magnetic_order": "antiferromagnetic", "kind_of_order_is_decided_in_this_method": false}, "notes_on_the_results": {"notes": ["HSE06 with spin–orbit coupling isn't set up here for magnets. The change that the coupling makes in r²SCAN+rVV10 would leave a gap of 2.32 eV, but what it does to this partly filled shell there needn't hold in HSE06.", "The remaining notes are on the crystal's structure and ground state.", "The crystal's relaxation began in space group C2/m with 8 atoms in the primitive cell, and ended within 0.03 Å of the higher symmetry of space group P-31m.", "The crystal lies 18 meV per atom above another structure of this formula, one built by analogy with a form of BaUI₆, in space group C2/c.", "The magnetic order is undecided, since the lowest states are too close to rank with confidence. The spins lie 7.2 Å or more apart and hardly couple, so they would be paramagnetic at all but the lowest temperatures.", "The gap depends on the order: in r²SCAN+rVV10 and on the same k-points, another state, with a net moment of 2.0 μB per formula unit, has a gap that is 0.13 eV narrower."]}, "run_times": {"this_property": ["HSE06 single point with band energies, with its SCF unconverged (16 atoms, 12 k-points, bands at 7 k-points, spin-polarised): 2.6 min on 32 vCPUs (Intel Xeon).", "HSE06 single point with band energies, 2 runs (16 atoms, 12 k-points, bands at 7 k-points, spin-polarised): 8.2 to 9.0 min each on 32 vCPUs (Intel Xeon).", "PBEsol+U single point, 2 runs (16 atoms, 4 k-points, spin-polarised): 39 s to 1.8 min each on 4 vCPUs (Intel Xeon).", "PBEsol+U single point (16 atoms, 4 k-points, spin-polarised): 2.5 min on 16 vCPUs (Intel Xeon).", "PBEsol+U search for the lowest filling of the orbitals (16 atoms, 4 k-points, spin-polarised, light settings): 5.2 min on 4 vCPUs (Intel Xeon).", "Together these used 12 vCPU-hours."]}}